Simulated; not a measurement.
{"title": "Selective deposition: MoCl₅ [molybdenum pentachloride] on a layer of the inhibitor SiMe₂(NMe₂)₂ [bis(dimethylamino)dimethylsilane] on hydroxylated monoclinic ZrO₂(-111), with 4.5 bridging OH per nm²", "layer": {"each_molecule_binds_by": "SiMe₂(NMe₂)₂ + H* → SiC₄H₁₂N* + C₂H₇N", "molecules_in_the_full_cell": 3, "molecules_per_nm2": 2.3, "note": "The layer is taken as given here, whether or not it would form and last at a process's temperature."}, "notation": "A star marks what is bound to the surface, and an inhibitor's group is written as its formula in square brackets.", "series": [{"series": "Selective deposition: MoCl₅ [molybdenum pentachloride] on a layer of SiMe₂(NMe₂)₂ [bis(dimethylamino)dimethylsilane] on each surface", "what_changes": "the surface"}, {"series": "Selective deposition: each precursor on a layer of SiMe₂(NMe₂)₂ [bis(dimethylamino)dimethylsilane] on hydroxylated monoclinic ZrO₂(-111), with 4.5 bridging OH per nm²", "what_changes": "the precursor"}, {"series": "Selective deposition: MoCl₅ [molybdenum pentachloride] on a layer of each inhibitor on hydroxylated monoclinic ZrO₂(-111), with 4.5 bridging OH per nm²", "what_changes": "the inhibitor"}], "method": {"slab": "The slab was cut from the bulk crystal, with 3 trilayers, of which the lowest is held. Water was split on it, at places that were sought with the learned potential PET-MAD and ranked in r²SCAN+rVV10. Its back has the same ending, which is held too. Learned potentials proposed the layer's packing. For this record DFT relaxed all but the 45 held atoms of the slab's 177 (Zr₃₆Si₃C₁₂H₄₅N₃O₇₈), in a periodic cell of 11.97 by 12.18 Å at 114° (1.33 nm²) that is 30 Å high. Those atoms and that height are the full layer's.", "dft": "Plane-wave PAW DFT, with a cutoff of 540 eV (around which the plane waves fade out), the Γ point alone, Gaussian smearing of 0.01 eV and a dipole correction. Each gas is one molecule in a box, at the same cutoff. Structures were converged on r²SCAN+rVV10's own forces, to 0.05 eV/Å, or at worst 0.1, unless a doubt says otherwise, by our optimiser, in which a learned potential only chooses the next point. Each energy is then a single point with a search for lower electronic states, magnetic ones included. The values in HSE06-D3(BJ), optB88-vdW, rev-vdW-DF2 and ωB97M-V are such single points on r²SCAN+rVV10's structures, and not those methods' own minima or saddles.", "search": "The structures were proposed by the potential PET-MAD (PET-MAD-S 1.6, learned from r²SCAN without spin), with D3(BJ) added. For binding, the whole precursor was dropped on the layer from up to 32 starts, and the lowest were briefly annealed with the layer. A reaction's own start counts as bound too, unless the potential's way in to it has a hump that would hinder it. A lower start behind such a hump is noted, or listed as a reaction if it binds by over 1.8 eV. Each search's energies count from the lowest, in DFT, of a few forms of the layer alone, among them any lower one that it had itself made. These reactions were searched, unless a note says otherwise: the sort that is fastest on the clean face and up to two others, at the roomiest places that the layer leaves, and the likeliest of a few sorts of attack on the inhibitor. For each, the precursor was lowered into the layer from up to 32 starts, held with its bonds half made, and annealed. The lowest structures were climbed to saddles, or scanned along those bonds. Where the top was low, the precursor was also drawn back out by stages, to look for a higher point on its way in. DFT then converged the best path's top and its products, but didn't follow the path between them. A saddle has a negative curvature in DFT along the reacting bonds, and may have soft unstable motions besides. Where none was reached, the top is a structure that springs held, without the springs' energy, which can lie above or below the true saddle. Where the way in has a top too, the values are for the one whose free energy at 500 K is estimated to be higher, and each rate takes whichever is higher by its own method and temperature. One search or more was repeated with springs that keep the face's reacting atoms or the attacked inhibitor in place, as its first path had strayed. That can also bar a real path, such as one that pulls an atom out of the face. A second learned potential also annealed some of the best structures, and its structure is used where DFT found that clearly lower. A lower pose or path, or another reaction altogether, may exist.", "states": "All of these are r²SCAN+rVV10's, unless a key names another method. An atom's number is its place in the cell, and a bonded neighbour is any atom within about 1.3 times the sum of the covalent radii, which at a saddle can be a mere contact. Energies count from the surface before the step, with any arriving gas far away. Atoms' moments are Hirshfeld's. A slab's gap and edges are those of the whole thin slab at its k-points, surface states and underside included, so they aren't the material's own. The dipole is the whole cell's, and is positive where its positive end is on top. The room above a site is the mean distance to the inhibitors' nearest heavy atom from points 1.5, 3 and 4.5 Å above it, each counted up to 6 Å. Positions are those of the precursor and the atoms that hold it, with the vacuum along +z.", "rates": "Rates are by transition-state theory, from each named method's energies on r²SCAN+rVV10's structures, with a value for each temperature. The spread is the range of the methods' logarithms. rev-vdW-DF2 and optB88-vdW are close kin, so their agreement shows little. Gases are ideal, with their translation, rigid rotation, symmetry number and spin. Estimated vibrations come from a rule of ours, which turns a gas's rigid motions into soft vibrations and is fitted to calculated ones, so their prefactors are only typical ones. On 919 calculated states, most of them outside that fit, it misses the free energy's thermal part by 12% on average (about 13-fold in a rate at 280 °C), and by far more with bulky ligands, so it's shifted to match a like calculated state where there is one. Every site is taken to cover 0.2 nm², to match the calculated one, to ignore its neighbours and to trap each molecule that strikes it while it's empty. Desorption follows from that by detailed balance. “At once” marks a constant over kT/h, about 10¹³ s⁻¹, where this theory fails and no spread is given. A reaction's rate is how fast an unreacted site is converted for good, if that were its only reaction. A product can fall back until its by-product leaves, or until a further step uses it up, which is assumed to take a second. Only the time that a site spends unreacted is counted, so a rate can exceed that step's. The rate includes the wait for a molecule, so it can't exceed the collisions, and methods that all reach that limit may still differ on the barrier. Tunnelling, other conformers and a weakly bound molecule's free gliding are left out, so the spread isn't the whole error. These are single steps on an ideal face, and not rates of growth."}, "known_errors": ["This method's transition states missed our check against measurements: r²SCAN+rVV10 put 18 of 19, mostly of small molecules on silicon and metals, lower against the gas than experiments do, and was off by 0.38 eV on average (76% of their mean size, or 3.7 decades in a rate at 250 °C), and rev-vdW-DF2 by 0.30 eV (59%). A second check judged r²SCAN+rVV10's mean errors by pass marks that we fixed beforehand. Its measurements are mostly of small molecules, and its desorptions mostly of weakly bound ones, near 200 K. The 55 free-energy barriers to desorption from metals were 22% off, mostly too high, which passes, but is no better than guessing one value for all (rev-vdW-DF2 was 30% off, mostly too low, and misses). Without Au and Ag r²SCAN+rVV10's error is 32%, which would miss. The 31 on bare oxides and graphite were 18% off, which passes (rev-vdW-DF2 was 29% off, and misses). The 20 prefactors of desorption were 1.5 decades off, mostly too high, which only just passes, but is no better than guessing one value for all. The 16 free-energy barriers to a first reaction on metals were 26% off, mostly too low, which misses (rev-vdW-DF2 was 26% off, mostly too low, and misses). The 14 free-energy barriers to a layer's decomposition on metals were 51% off, mostly too high, which misses, and is no better than guessing one value for all (rev-vdW-DF2 was 50% off, and misses). The worst was four times too high, in a perfect layer that left its fragments no free site, and 3 more layers gave no value. The 10 chances that a precursor reacts at a collision were 4.2 decades off, too high in 8, which misses, and is no better than guessing one value for all (rev-vdW-DF2 was 4.0 decades off, too high in 8, and misses). About half of those references are our estimates from the dose that saturates a face, whereas the calculation is for its best site. The 12 chances that H₂ or CH₄ reacts at a collision with a metal were 1.6 decades off, too high in 12, which passes (rev-vdW-DF2 was 1.0 decades off, too high in 10, and passes). The 43 full layers' densities were 27% off, which misses. On metals the outcome was right for 42 of 43 molecules that react on heating, and 18 of 27 that leave whole, which misses. Another 5 of its slowest cases hadn't ended. No rate was checked for a precursor of Mo, Ru or Hf, on a native oxide, or for any precursor on a layer.", "The layer is one packing in a small periodic cell, on an ideal slab, and a missing molecule repeats in every cell. A real layer has a range of gaps, and boundaries and dirt, and can spread aside to make room. A co-reactant can also change it, as by hydrolysing a silane's remaining ligands. So these numbers don't say whether a real film grows. No barrier in a layer has been checked against a measurement.", "Forty cases on layers were searched again, from another seed and with twice the effort. In r²SCAN+rVV10, 76 bound states moved by 0.06 eV on average (5% of the binding), and three were lower by 0.2 to 0.9 eV. 126 reactions' tops moved by 0.15 eV (13% of their mean distance from the gas's level): 12 were lower by 0.2 to 1.3 eV, and 14 higher by 0.2 to 1.0. So the fastest rate at 250 °C moved over a hundredfold on 17 of 75 faces. Both searches share their potentials and their rules for sites, and can miss the same path.", "Outside the rates, energies are electronic ones, extrapolated to no smearing, with no zero-point, thermal or entropy terms and no spin–orbit coupling. They hold for this slab and coverage, and the slab's size wasn't varied for this case.", "These are calculated steps on ideal slabs, and no forecast of whether or where a film grows, even where the methods agree. A rule that we built on such steps called 22 of 50 published cases of selective deposition rightly (44%), where always saying “no selectivity” gets 25."], "on_the_full_layer": {"doubts": ["Some of these results are doubtful; see the notes after them."], "the_layer_alone": {"room_above_the_roomiest_site_Å": 3.0, "gap_eV": {"r²SCAN+rVV10": 4.27, "HSE06-D3(BJ)": 5.35}, "band_edges_from_the_vacuum_eV": {"r²SCAN+rVV10": {"highest_filled": -5.84, "lowest_empty": -1.57}, "HSE06-D3(BJ)": {"highest_filled": -6.53, "lowest_empty": -1.18}}, "dipole_e_Å": 0.35}, "binding": {"value": {"quantity": "adsorption energy of the whole precursor, which is negative where it binds", "eV": {"r²SCAN+rVV10": -0.43, "HSE06-D3(BJ)": -0.53, "optB88-vdW": -0.57, "rev-vdW-DF2": -0.39}, "agreement": "The slab's 4 methods with dispersion agree on the sign, and span 0.18 eV, or 42% of r²SCAN+rVV10's value."}, "held_by": "no bond or hydrogen bond, going by distances", "shortest_distances_Å": {"its Cl to an inhibitor's H": 2.81}, "height_of_its_Mo_above_the_undisturbed_layer's_highest_heavy_atom_Å": 2.8, "bader_charge_of_the_bound_molecule_e": -0.09, "notes_on_the_results": {"doubts": ["The search met a form of the layer that lies 0.27 eV below the one that it was given, and its energies count from that."]}}, "reactions": [{"sort": "scission of its Mo–Cl bond", "equation": "MoCl₅ → MoCl₄* + Cl*"}, {"sort": "exchange of its Cl with the face's O–H", "equation": "O–H* + MoCl₅ → O–MoCl₄* + HCl"}, {"sort": "an attack at the N that anchors the inhibitor, with a ligand going to the face's Zr", "equation": "[C₄H₁₂NSi]* + MoCl₅ → Cl* + [C₄H₁₂NSi]MoCl₄*", "outcome": "Its products didn't keep their bonds as DFT relaxed them."}], "rates": {"celsius": [250, 400, 550], "gas_pressure_Pa": 10, "log10_collisions_with_a_site_per_second": [4.1, 4.1, 4.0], "the_whole_molecule": {"vibrations": "estimated", "entropy_of_adsorption_J_per_mol_K_at_400_C_and_1_bar": -166, "desorption": {"log10_rate_constant_per_second": {"r²SCAN+rVV10": ["at once", "at once", "at once"], "rev-vdW-DF2": ["at once", "at once", "at once"], "optB88-vdW": [12.4, "at once", "at once"], "HSE06-D3(BJ)": [12.9, "at once", "at once"]}}, "log10_share_of_sites_taken_if_it_did_not_react": {"r²SCAN+rVV10": [-9.6, -10.3, -10.7], "rev-vdW-DF2": [-10.0, -10.6, -11.0], "optB88-vdW": [-8.3, -9.3, -9.9], "HSE06-D3(BJ)": [-8.7, -9.6, -10.2], "spread": [1.7, 1.3, 1.1]}}, "reactions": [{"equation": "MoCl₅ → MoCl₄* + Cl*"}, {"equation": "O–H* + MoCl₅ → O–MoCl₄* + HCl"}]}, "notes_on_the_results": {"doubts": ["D3's coefficients for Mo switch near these structures, by a step of about 0.12 eV for each such atom, so HSE06-D3(BJ)'s values are less sure."]}}, "on_the_layer_with_one_molecule_missing": {"the_layer_alone": {"room_above_the_roomiest_site_Å": 4.9, "gap_eV": {"r²SCAN+rVV10": 4.21, "HSE06-D3(BJ)": 5.28}, "band_edges_from_the_vacuum_eV": {"r²SCAN+rVV10": {"highest_filled": -5.99, "lowest_empty": -1.78}, "HSE06-D3(BJ)": {"highest_filled": -6.67, "lowest_empty": -1.39}}, "dipole_e_Å": 0.21}, "binding": {"doubts": ["Some of these results are doubtful; see the notes after them."], "value": {"quantity": "adsorption energy of the whole precursor, which is negative where it binds", "eV": {"r²SCAN+rVV10": -3.59, "HSE06-D3(BJ)": -4.09, "optB88-vdW": -3.36, "rev-vdW-DF2": -3.08, "ωB97M-V": -3.94}, "agreement": "The slab's 5 methods with dispersion agree on the sign, and span 1.01 eV, or 28% of r²SCAN+rVV10's value."}, "held_by": "bonding of its Mo to the face's O, bonding of its Cl to the face's Zr and hydrogen bonding of its Cl to the face's H", "shortest_distances_Å": {"its Cl to the face's Zr": 2.68, "its Mo to the face's O": 1.76}, "height_of_its_Mo_above_the_undisturbed_layer's_highest_heavy_atom_Å": -1.0, "bader_charge_of_the_bound_molecule_e": -0.59, "changes_among_the_surface's_own_bonds": "O108–H124 formed, and O118–H124 parted", "notes_on_the_results": {"doubts": ["A proton of the surface has already moved in the bound state, from which no path was searched, so a barrier from it is an upper limit, and a rate that waits on it a lower one."]}}, "reactions": [{"sort": "scission of its Mo–Cl bond", "equation": "MoCl₅ → MoCl₄* + Cl*"}, {"sort": "exchange of its Cl with the face's O–H", "equation": "O–H* + MoCl₅ → O–MoCl₄* + HCl"}, {"sort": "an attack across the Si–O bond that anchors the inhibitor", "equation": "O–[C₄H₁₂NSi]* + MoCl₅ → O–MoCl₄* + [C₄H₁₂NSi]Cl*", "outcome": "Its products didn't keep their bonds as DFT relaxed them."}], "note_on_the_rates": "The bound precursor hardly leaves at these temperatures, so its metal is taken up however slowly it then reacts.", "rates": {"celsius": [250, 400, 550], "gas_pressure_Pa": 10, "log10_collisions_with_a_site_per_second": [4.1, 4.1, 4.0], "the_whole_molecule": {"vibrations": "estimated", "entropy_of_adsorption_J_per_mol_K_at_400_C_and_1_bar": -185, "desorption": {"log10_prefactor_per_second_at_400_C": 17.6, "arrhenius_activation_energy_eV_at_400_C": {"r²SCAN+rVV10": 3.45, "rev-vdW-DF2": 2.94, "optB88-vdW": 3.22, "HSE06-D3(BJ)": 3.95, "ωB97M-V": 3.8}, "log10_rate_constant_per_second": {"r²SCAN+rVV10": [-15.7, -8.3, -3.6], "rev-vdW-DF2": [-10.8, -4.4, -0.4], "optB88-vdW": [-13.5, -6.6, -2.2], "HSE06-D3(BJ)": [-20.6, -12.0, -6.7], "ωB97M-V": [-19.1, -10.9, -5.8], "spread": [9.8, 7.6, 6.3]}}, "log10_share_of_sites_taken_if_it_did_not_react": {"r²SCAN+rVV10": [0.0, 0.0, 0.0], "rev-vdW-DF2": [0.0, 0.0, 0.0], "optB88-vdW": [0.0, 0.0, 0.0], "HSE06-D3(BJ)": [0.0, 0.0, 0.0], "ωB97M-V": [0.0, 0.0, 0.0], "spread": [0.0, 0.0, 0.0]}}, "reactions": [{"equation": "O–H* + MoCl₅ → O–MoCl₄* + HCl"}]}}, "notes_on_the_results": {"doubts": ["Every OH bridges two Zr, whereas half of those on the like face of HfO₂ are terminal, so the two differ in their sites as well as their cation."]}, "run_times": ["annealing of the layer with the learned potential PET-MAD and D3(BJ), 2 runs (160 to 177 atoms): 319 to 633 s each on 16 vCPUs (Intel Xeon).", "search for the precursor's poses on the layer with the learned potential PET-MAD and D3(BJ), 2 runs (166 to 183 atoms): 912 to 1,695 s each on 16 vCPUs (AMD EPYC).", "search for the precursor's reaction in the layer with the learned potential PET-MAD and D3(BJ), 9 runs (166 to 183 atoms): 2,880 to 5,393 s each on 16 vCPUs (AMD EPYC, Intel Xeon).", "r²SCAN+rVV10 relaxation of a molecule in the DFT code, with the learned potential PET-MAD choosing the steps, 2 runs (2 to 6 atoms): 15 to 104 s each on 8 vCPUs (AMD EPYC).", "r²SCAN+rVV10 single point of a molecule in the DFT code, with a search for lower electronic states, 2 runs (2 to 6 atoms): 16 to 59 s each on 8 vCPUs (AMD EPYC).", "r²SCAN+rVV10 relaxation, with the learned potential PET-MAD choosing the steps, 17 runs (160 to 183 atoms): 30 to 816 s each on 16 vCPUs (AMD EPYC, Intel Xeon).", "anneals by molecular dynamics, and relaxations with a learned potential, and not DFT, 5 runs (166 to 183 atoms): 48 to 239 s each on one shared H100.", "r²SCAN+rVV10 single point, with a search for lower electronic states, 13 runs (160 to 183 atoms): 138 to 395 s each on 16 vCPUs (AMD EPYC, Intel Xeon).", "r²SCAN+rVV10 held relaxation, with the learned potential PET-MAD choosing the steps, 2 runs (183 atoms): 286 to 295 s each on 16 vCPUs (AMD EPYC).", "rev-vdW-DF2 single point, with a search for lower electronic states, 3 runs (160 to 177 atoms): 69 to 113 s each on 16 vCPUs (AMD EPYC).", "optB88-vdW single point, with a search for lower electronic states, 3 runs (160 to 177 atoms): 68 to 85 s each on 16 vCPUs (AMD EPYC).", "HSE06-D3(BJ) single point, with a search for lower electronic states, 2 runs (160 to 177 atoms): 18 to 22 s each on one H200.", "rev-vdW-DF2 single point of a molecule in the DFT code, with a search for lower electronic states, 2 runs (2 to 6 atoms): 15 to 35 s each on 8 vCPUs (AMD EPYC).", "optB88-vdW single point of a molecule in the DFT code, with a search for lower electronic states, 2 runs (2 to 6 atoms): 11 to 36 s each on 8 vCPUs (AMD EPYC).", "HSE06-D3(BJ) single point of a molecule in the DFT code, with a search for lower electronic states (6 atoms): 16 s on one H200.", "rev-vdW-DF2 single points on 3 structures in the DFT code, with a search for lower electronic states (183 atoms): 477 s on 16 vCPUs (Intel Xeon).", "optB88-vdW single points on 3 structures in the DFT code, with a search for lower electronic states (183 atoms): 841 s on 16 vCPUs (Intel Xeon).", "HSE06-D3(BJ) single points on 3 structures in the DFT code, with a search for lower electronic states (183 atoms): 82 s on one H100.", "r²SCAN+rVV10 search for a saddle in the DFT code, with the learned potential PET-MAD choosing the steps, 3 runs (166 atoms): 382 to 2,406 s each on 16 vCPUs (AMD EPYC).", "ωB97M-V single point, with a search for lower electronic states (160 atoms): 56 s on one H200.", "ωB97M-V single point of a molecule in the DFT code, with a search for lower electronic states (6 atoms): 23 s on one H100.", "HSE06-D3(BJ) single point of a molecule in the DFT code, with a search for lower electronic states (2 atoms): 14 s on 8 vCPUs (AMD EPYC).", "ωB97M-V single point of a molecule in the DFT code, with a search for lower electronic states (2 atoms): 35 s on 8 vCPUs (AMD EPYC).", "rev-vdW-DF2 single points on 8 structures in the DFT code, with a search for lower electronic states (166 atoms): 656 s on 16 vCPUs (AMD EPYC).", "optB88-vdW single points on 8 structures in the DFT code, with a search for lower electronic states (166 atoms): 663 s on 16 vCPUs (AMD EPYC).", "HSE06-D3(BJ) single points on 8 structures in the DFT code, with a search for lower electronic states (166 atoms): 128 s on one H200.", "ωB97M-V single points on 8 structures in the DFT code, with a search for lower electronic states (166 atoms): 396 s on one H200.", "HSE06-D3(BJ) single point, with a search for lower electronic states (166 atoms): 402 s on 16 vCPUs (AMD EPYC).", "ωB97M-V single point, with a search for lower electronic states (166 atoms): 2,413 s on 16 vCPUs (Intel Xeon)."]}